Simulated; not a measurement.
{"formula": "TmCoSi2", "space_group": "Cmcm", "property": "phonon-limited electrical resistivity", "method": {"name": "Harmonic phonons and their coupling to the electrons by linear response in r²SCAN, without spin–orbit coupling, and then the Boltzmann equation, whose result our own script scales to the converged plasma energy", "program": "our DFT code", "known_error": "In our tests it gave 0.35 to 1.6 times the measured resistivities of 37 compounds, and typically 0.85 times, but no crystal in those tests has 4f moments."}, "notes": ["The mesh of phonons stands for a supercell 12 Å wide. The electrons' smearing of 0.4 eV, with which the phonons were calculated, can hide a weak charge-density wave. For the sums over the Fermi surface, the phonons and their coupling were interpolated onto a much denser mesh.", "The resistivity that is given without an axis is the inverse of the conductivity's mean over directions, the mean free path is a mean too, and the plasma energy a root mean square.", "The 4f moments of Tm, which would scatter the carriers too, are left out.", "In our tests on 20 superconductors, λ in r²SCAN was typically 1.5 times the value inferred from experiment.", "The remaining notes are on the crystal's structure and ground state.", "Tm is calculated as trivalent, with its 4f electrons held in the core, so their moment and levels are left out. Its PAW file is pslibrary's, regenerated with an added f projector that was set by agreement with VASP.", "r²SCAN puts the magnetic metals Cr, Fe and Co too low in energy beside many of their compounds, so one that has been made can seem unstable, most of all where that element is among its competing phases."], "caution": "Some of these results are doubtful; see the notes after them.", "structure": {"cell": {"a": 3.947, "b": 16.168, "c": 3.913}, "sites": [["Tm", "4c", 0, 0.109, 0.25], ["Co", "4c", 0, 0.3222, 0.25], ["Si", "4c", 0, 0.4575, 0.25], ["Si", "4c", 0, 0.7499, 0.25]], "relaxed_in": "r²SCAN", "starting_structure": "a calculated one from the Materials Project"}, "values": {"resistivity_300K_microohm_cm": 21, "resistivity_by_axis_300K_microohm_cm": {"a": 18, "b": 67, "c": 14}, "resistivity_rise_300K_percent_per_K": 0.38, "resistivity_77K_microohm_cm": 2.9, "resistivity_of_8nm_wire_along_best_of_three_axes_300K_microohm_cm": 21, "current_weighted_mean_free_path_300K_nm": 6.1, "drude_lifetime_300K_fs": 9.8, "electronic_thermal_conductivity_by_wiedemann_franz_300K_W_per_m_K": 35, "plasma_energy_eV": 4.9, "plasma_energy_by_axis_eV": {"a": 5.2, "b": 2.8, "c": 6.0}, "root_mean_square_fermi_speed_1e6_m_per_s": 0.58, "states_of_both_spins_at_fermi_level_per_eV_per_atom": 0.41, "electron_phonon_coupling_lambda": 0.46, "transport_electron_phonon_coupling": 0.46, "phonon_energy_below_which_half_of_the_transport_coupling_lies_meV": 18, "phonon_energy_below_which_half_of_the_resistivity_at_77K_lies_meV": 13}, "ground_state": {"method": "r²SCAN", "program": "our DFT code", "energy_above_hull_meV_per_atom": 6, "magnetic_order_without_4f_moments": "none"}, "notes_on_the_results": {"notes": ["In μΩ cm, the resistivity is 1207 times the transport coupling, λ_tr, over the square of the plasma energy in eV, times 0.93 for how fully 300 K excites the phonons, and times 0.97 for the rest: the current favours the states that scatter least, and the bands change within kT of the Fermi level. The rise with temperature and the value at 77 K are by Ziman's formula, which at 77 K lay 10 to 80% above the full Boltzmann equation in our tests.", "The wire is a square one along c, the best of three directions at right angles, whose walls scatter every electron diffusely. Wires in other directions may differ: in our two tests on cubic metals, they gave up to 7% more in NiAl, and about twice as much in ReO₃.", "The mean free path isn't scaled to the converged plasma energy, and its convergence with the mesh for the Fermi surface wasn't checked. With an eighth of the points on the mesh for the Fermi surface, the resistivity comes out within 1%, and the wire's differs by under 1%. The full mesh's density of states is within 3% of the converged one. The phonons' own mesh wasn't refined. The phonons were calculated directly at none of the wavevectors that would double the primitive cell, so an instability there could be missed."]}, "run_times": {"this_property": ["Our DFT code, r²SCAN single point, 2 runs (8 atoms): 10 s (64 k-points) and 31 s (720 k-points) on 4 vCPUs (Intel Xeon).", "Our DFT code, r²SCAN relaxation (8 atoms, 320 k-points, 5 steps): 7 s on 16 vCPUs (AMD EPYC).", "Our DFT code, r²SCAN DFPT electron–phonon coupling with its ground state, Boltzmann resistivity and Eliashberg equations (8 atoms, 405 k-points, 15-point q-mesh, 7,680-point fine k- and q-mesh): 28 min on 60 vCPUs (Intel Xeon).", "Together these used 28 vCPU-hours."]}}